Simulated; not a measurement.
{"formula": "BaWO4", "space_group": "I4_1/a", "property": "relaxed structure and ground state", "method": {"name": "r²SCAN+D4", "program": "dft", "in_general": "The crystal is relaxed with density functional theory in a plane-wave PAW code, using r²SCAN+D4, with spin. That is r²SCAN, a meta-GGA functional, with the D4 correction for dispersion forces. DFT starts from a learned potential's guess (PET-MAD or PET-OMat) where that lies near the starting structure, and from the starting structure too where the guess goes far. A few collinear magnetic orders are tried wherever a moment survives, and the relaxation keeps the starting symmetry unless such an order lowers it. All this is at 0 K, for perfectly ordered crystals, without zero-point energy, spin–orbit coupling or a Hubbard U. D4 adds an attraction between pairs of atoms, whose strength goes by their elements, their numbers of neighbours and their estimated charges, and a term for triples. For many elements the pairs' strength can change abruptly with the number of neighbours, which put steps of up to 40 meV per atom in the energies of their measured crystals as we scaled the cells. Such steps turned up with Be, Na, Mg, K, Ca, Cr, Mn, Fe, Co, Ni, Rb, Sr, Tc, Ru, Pd, In, Sn, Cs, Ba, Eu, Re, Os, Tl and Pb, though seldom with some of them. Smaller ones, of up to about 7 meV per atom, also turned up with some of the other elements, most often Mo and W."}, "notes": ["The dispersion term of r²SCAN+D4 can change abruptly with an atom's number of neighbours. As we scaled measured crystals' cells, this put steps of up to 10 meV per atom in the energies of some with Ba. We didn't check this crystal or its elements' references for such a step. One could make its cell and energy wrong."], "structure": {"origin_choice": 2, "cell": {"a": 5.626, "c": 12.627}, "sites": [["Ba", "4a", 0, 0.25, 0.125], ["W", "4b", 0, 0.25, 0.625], ["O", "16f", 0.1263, 0.0195, 0.7039]], "relaxed_in": "r²SCAN+D4", "starting_structure": "a calculated one from the Materials Project", "before_relaxation": {"space_group": "I4_1/a", "origin_choice": 2, "cell": {"a": 5.667, "c": 12.739}, "sites": [["Ba", "4a", 0, 0.25, 0.125], ["W", "4b", 0, 0.25, 0.625], ["O", "16f", 0.1255, 0.0193, 0.7036]]}}, "values": {"volume_Å3_per_atom": 16.65, "density_g_per_cm3": 6.4, "formation_energy_eV_per_atom": -2.902, "band_gap_eV": 5.25, "least_direct_gap_eV": 5.29, "magnetic_order": "none"}, "notes_on_the_results": {"notes": ["Relaxed BaWO₄: space group I4_1/a, 12 atoms in the primitive cell, 16.65 Å³ per atom, 6.40 g/cm³", "Neighbours: Ba has 8 O (4 at 2.73 and 4 at 2.78 Å) [BaO₈ triangular dodecahedron]. W has 4 O at 1.78 Å [WO₄ tetrahedron]. O has 1 W at 1.78 Å and 2 Ba at 2.73 and 2.78 Å. The shortest Ba–W distance is 3.98 Å.", "Formation energy: −2.902 eV per atom, from bcc Ba (space group Im-3m), bcc W (space group Im-3m) and O₂ molecules.", "Magnetism: no moments survive from a start with parallel spins.", "Band gap (r²SCAN+D4): 5.25 eV, indirect, from Γ to the zone-boundary point k = (0, 0, 1). The least direct gap is 5.29 eV, at Γ. Here k is in the reciprocal axes of the conventional cell."]}, "run_times": {"this_calculation": ["r²SCAN+D4 single point, 2 runs (12 atoms): 17 s (200 k-points) and 50 s (4×4×4 k-mesh, spin-polarised) on 4 vCPUs (Intel Xeon).", "r²SCAN+D4 relaxation (12 atoms, 4×4×4 k-mesh, 5 steps): 20 s on 4 vCPUs (AMD EPYC).", "r²SCAN+D4 single point with band energies, 2 runs (12 atoms, 4×4×4 k-mesh): 4 s (bands at 6 k-points) and 23 s (bands at 44 k-points) on 4 vCPUs.", "Together these used 7.6 vCPU-minutes."]}}